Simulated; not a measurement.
{"material": "Mo(110) on TaSi₂(11−21) (C40 structure)", "family": "metal films on ceramics with which they would react", "design": {"metal": "Mo(110)", "substrate": "TaSi2(11-21)"}, "interface": "Mo(110) on TaSi₂(11−21) (C40 structure)", "metal_structure": "bcc", "model": "A clean film on a clean face, at 0 K. It is strained to a common cell with at least six of its atoms to a layer, and never to a smaller one or a multiple of that, even where the two lattices match, so it usually meets the face at many different sites. The work of adhesion is the work to part them, or twice the metal's surface energy if that is less. The contact angle follows from it by the Young–Dupré equation.", "method": "r²SCAN+rVV10 with PAW at 450 eV, in the DFT code. The learned potential PET-MAD searched for the face's reconstruction and the film's placing, and DFT relaxed the lowest that it found, with the ceramic's lower half held and the film's outer layers rigid. There is no dipole correction. Each material's crystal and surface energy, and an insulator's band edges, were calculated once beforehand, and aren't among this design's timed runs.", "check_against_measurements": {"summary": "This method failed its check. On 45 pairs that would react, changes in the work of adhesion were 1.3 J/m² from those of liquid drops, mostly read at second hand, where 0.45 was allowed and predicting none gives 0.94. Under half of the large changes had the right sign. The drops' works were divided by 0.78, for temperature. A real drop lies on the products of its reaction, while this film lies on the unreacted crystal. The angle was not scored, and the height and any barrier are unchecked.", "properties": {}}, "work_of_adhesion_J_per_m2": 4.52, "work_to_part_J_per_m2": 4.52, "work_to_part_before_sides_relax_J_per_m2": 5.03, "work_to_part_by_PET_MAD_J_per_m2": 4.04, "given_back_as_sides_relax_J_per_m2": {"film": 0.25, "ceramic": 0.25}, "contact_angle_degrees": 70, "metal_surface_energy_J_per_m2": 3.37, "ceramic_surface_energy_mean_of_both_faces_J_per_m2": 2.35, "first_layer_above_highest_ceramic_atom_angstrom": 1.86, "first_layer_to_nearest_ceramic_atom": {"Mo–Si": {"least_angstrom": 2.41, "mean_angstrom": 2.61, "film_atoms": 16, "film_atoms_near_the_least": 13, "near_means_within_angstrom": 0.35}, "Mo–Ta": {"least_angstrom": 2.54, "mean_angstrom": 3.06, "film_atoms": 16, "film_atoms_near_the_least": 5, "near_means_within_angstrom": 0.35}}, "in_the_top_angstrom_of_a_cell_of_the_bare_face": "6 Si and 3 Ta", "area_angstrom2": 115.2, "film_principal_strains": [0.038, -0.0075], "angle_as_laid_between_film_shortest_in_plane_bond_and_face_shortest_repeat_degrees": 9.1, "k_mesh": [3, 2, 1], "crystals": ["TaSi₂ is indexed in P6422, with a = 4.767 Å, c = 6.556 Å, as DFT relaxed it. It started from the Crystallography Open Database's entry 1532207, which PET-MAD relaxed first."], "structure_relaxed_by_PET_MAD": {"cell_angstrom": [[-4.205, 7.105, 0.0], [-12.006, -7.105, 0.0], [0.0, 0.0, 27.094]], "elements": ["Si", "Si", "Ta", "Ta", "Si", "Si", "Ta", "Ta", "Si", "Si", "Si", "Si", "Si", "Si", "Ta", "Ta", "Si", "Si", "Si", "Si", "Ta", "Ta", "Si", "Si", "Ta", "Ta", "Si", "Si", "Si", "Si", "Si", "Si", "Ta", "Ta", "Si", "Si", "Si", "Si", "Ta", "Ta", "Si", "Si", "Ta", "Ta", "Si", "Si", "Si", "Si", "Si", "Si", "Ta", "Ta", "Si", "Si", "Si", "Si", "Ta", "Ta", "Si", "Si", "Ta", "Ta", "Si", "Si", "Si", "Si", "Si", "Si", "Ta", "Ta", "Si", "Si", "Mo", "Mo", "Mo", "Mo", "Mo", "Mo", "Mo", "Mo", "Mo", "Mo", "Mo", "Mo", "Mo", "Mo", "Mo", "Mo", "Mo", "Mo", "Mo", "Mo", "Mo", "Mo", "Mo", "Mo", "Mo", "Mo", "Mo", "Mo", "Mo", "Mo", "Mo", "Mo", "Mo", "Mo", "Mo", "Mo", "Mo", "Mo", "Mo", "Mo", "Mo", "Mo", "Mo", "Mo", "Mo", "Mo", "Mo", "Mo", "Mo", "Mo", "Mo", "Mo", "Mo", "Mo", "Mo", "Mo", "Mo", "Mo", "Mo", "Mo", "Mo", "Mo", "Mo", "Mo"], "positions_angstrom": [[-13.437, -2.364, 5.5], [-5.331, -2.364, 5.5], [-11.976, -4.677, 5.718], [-8.075, 2.428, 5.718], [-6.653, 0.162, 5.658], [-14.758, 0.162, 5.658], [-10.946, -1.78, 5.982], [-7.045, 5.326, 5.982], [-4.109, 0.518, 5.812], [-12.215, 0.518, 5.812], [-5.607, 3.129, 5.872], [-9.507, -3.976, 5.872], [-2.431, 2.537, 6.167], [-10.536, 2.537, 6.167], [-3.832, 4.926, 6.389], [-7.732, -2.179, 6.389], [-1.007, 0.098, 6.205], [-9.112, 0.098, 6.205], [-6.672, 1.582, 7.733], [-10.572, -5.523, 7.733], [-13.396, -0.744, 7.795], [-5.291, -0.744, 7.795], [-12.022, -3.07, 7.862], [-8.121, 4.035, 7.862], [-4.177, 2.273, 8.046], [-12.282, 2.273, 8.046], [-10.873, -0.159, 8.087], [-2.768, -0.159, 8.087], [-9.575, -2.397, 8.165], [-5.674, 4.708, 8.165], [-3.903, 6.522, 8.469], [-7.804, -0.583, 8.469], [-1.067, 1.767, 8.523], [-9.172, 1.767, 8.523], [-14.44, -2.988, 8.577], [-6.335, -2.988, 8.577], [-12.023, -1.48, 10.026], [-3.866, -1.544, 9.961], [-10.593, -3.814, 10.127], [-6.69, 3.195, 10.022], [-5.246, 0.869, 10.006], [-13.392, 0.949, 10.109], [-9.53, -0.889, 10.404], [-5.614, 6.264, 10.401], [-4.2, 3.843, 10.376], [-8.078, -3.3, 10.453], [-2.856, 1.561, 10.35], [-10.97, 1.528, 10.393], [-13.153, -3.658, 10.648], [-9.193, 3.377, 10.675], [-14.519, -1.336, 10.79], [-6.339, -1.411, 10.726], [-11.652, -6.099, 10.759], [-7.671, 0.891, 10.73], [-5.233, 2.345, 12.085], [-9.184, -4.522, 12.633], [-3.854, 0.065, 12.237], [-12.026, 0.17, 12.403], [-10.437, -2.057, 12.5], [-6.695, 4.839, 12.198], [-2.886, 3.073, 12.586], [-10.84, 2.999, 12.643], [-4.341, 5.556, 12.822], [-7.888, -1.667, 12.758], [-1.419, 0.766, 12.636], [-9.416, 0.669, 12.456], [-6.285, 0.202, 12.847], [-14.662, 0.473, 12.922], [-11.814, -4.333, 12.796], [-7.683, 2.511, 12.8], [-13.377, -2.029, 13.105], [-4.817, -2.283, 13.069], [-19.088, 1.231, 14.886], [-16.473, 0.286, 14.835], [-20.979, -0.781, 15.014], [-18.403, -1.899, 14.74], [-15.728, -2.779, 14.975], [-17.429, 3.414, 15.1], [-25.218, -2.411, 14.829], [-22.665, -3.003, 15.092], [-20.193, -3.884, 15.175], [-21.616, 2.174, 14.721], [-26.826, -4.663, 15.101], [-24.351, -5.452, 14.98], [-21.901, -6.182, 14.88], [-23.666, 0.017, 14.938], [-25.971, -7.672, 15.096], [-27.697, -1.533, 14.842], [-19.614, 2.781, 17.143], [-17.034, 1.863, 17.177], [-21.342, 0.671, 17.11], [-18.74, -0.292, 17.091], [-16.229, -1.234, 17.14], [-13.63, -2.114, 17.202], [-25.634, -0.759, 17.103], [-23.084, -1.58, 17.176], [-20.483, -2.424, 17.208], [-17.924, -3.388, 17.084], [-27.289, -2.984, 17.164], [-24.755, -3.855, 17.188], [-22.26, -4.731, 17.178], [-19.68, -5.582, 17.153], [-26.482, -6.118, 17.217], [-23.898, -6.983, 17.155], [-19.18, 1.257, 19.372], [-16.628, 0.369, 19.372], [-20.906, -0.964, 19.372], [-18.354, -1.852, 19.372], [-15.802, -2.74, 19.372], [-17.454, 3.477, 19.372], [-25.183, -2.296, 19.372], [-22.631, -3.184, 19.372], [-20.079, -4.072, 19.372], [-21.732, 2.145, 19.372], [-26.908, -4.516, 19.372], [-24.357, -5.404, 19.372], [-21.805, -6.292, 19.372], [-23.458, -0.075, 19.372], [-26.082, -7.624, 19.372], [-27.735, -1.408, 19.372], [-19.593, 2.811, 21.594], [-17.041, 1.923, 21.594], [-21.319, 0.591, 21.594], [-18.767, -0.297, 21.594], [-16.215, -1.186, 21.594], [-13.663, -2.074, 21.594], [-25.596, -0.741, 21.594], [-23.044, -1.63, 21.594], [-20.492, -2.518, 21.594], [-17.94, -3.406, 21.594], [-27.322, -2.962, 21.594], [-24.77, -3.85, 21.594], [-22.218, -4.738, 21.594], [-19.666, -5.626, 21.594], [-26.495, -6.07, 21.594], [-23.943, -6.958, 21.594]]}, "structure_relaxed_by_DFT": {"cell_angstrom": [[-4.205, 7.105, 0.0], [-12.006, -7.105, 0.0], [0.0, 0.0, 27.094]], "elements": ["Si", "Si", "Ta", "Ta", "Si", "Si", "Ta", "Ta", "Si", "Si", "Si", "Si", "Si", "Si", "Ta", "Ta", "Si", "Si", "Si", "Si", "Ta", "Ta", "Si", "Si", "Ta", "Ta", "Si", "Si", "Si", "Si", "Si", "Si", "Ta", "Ta", "Si", "Si", "Si", "Si", "Ta", "Ta", "Si", "Si", "Ta", "Ta", "Si", "Si", "Si", "Si", "Si", "Si", "Ta", "Ta", "Si", "Si", "Si", "Si", "Ta", "Ta", "Si", "Si", "Ta", "Ta", "Si", "Si", "Si", "Si", "Si", "Si", "Ta", "Ta", "Si", "Si", "Mo", "Mo", "Mo", "Mo", "Mo", "Mo", "Mo", "Mo", "Mo", "Mo", "Mo", "Mo", "Mo", "Mo", "Mo", "Mo", "Mo", "Mo", "Mo", "Mo", "Mo", "Mo", "Mo", "Mo", "Mo", "Mo", "Mo", "Mo", "Mo", "Mo", "Mo", "Mo", "Mo", "Mo", "Mo", "Mo", "Mo", "Mo", "Mo", "Mo", "Mo", "Mo", "Mo", "Mo", "Mo", "Mo", "Mo", "Mo", "Mo", "Mo", "Mo", "Mo", "Mo", "Mo", "Mo", "Mo", "Mo", "Mo", "Mo", "Mo", "Mo", "Mo", "Mo", "Mo"], "positions_angstrom": [[-13.437, -2.364, 5.5], [-5.331, -2.364, 5.5], [-11.976, -4.677, 5.718], [-8.075, 2.428, 5.718], [-6.653, 0.162, 5.658], [-14.758, 0.162, 5.658], [-10.946, -1.78, 5.982], [-7.045, 5.326, 5.982], [-4.109, 0.518, 5.812], [-12.215, 0.518, 5.812], [-5.607, 3.129, 5.872], [-9.507, -3.976, 5.872], [-2.431, 2.537, 6.167], [-10.536, 2.537, 6.167], [-3.832, 4.926, 6.389], [-7.732, -2.179, 6.389], [-1.007, 0.098, 6.205], [-9.112, 0.098, 6.205], [-6.672, 1.582, 7.733], [-10.572, -5.523, 7.733], [-13.396, -0.744, 7.795], [-5.291, -0.744, 7.795], [-12.022, -3.07, 7.862], [-8.121, 4.035, 7.862], [-4.177, 2.273, 8.046], [-12.282, 2.273, 8.046], [-10.873, -0.159, 8.087], [-2.768, -0.159, 8.087], [-9.575, -2.397, 8.165], [-5.674, 4.708, 8.165], [-3.903, 6.522, 8.469], [-7.804, -0.583, 8.469], [-1.067, 1.767, 8.523], [-9.172, 1.767, 8.523], [-14.44, -2.988, 8.577], [-6.335, -2.988, 8.577], [-12.018, -1.477, 10.041], [-3.871, -1.536, 9.975], [-10.592, -3.806, 10.126], [-6.674, 3.212, 10.045], [-5.255, 0.867, 10.02], [-13.387, 0.934, 10.123], [-9.506, -0.92, 10.435], [-5.61, 6.241, 10.43], [-4.174, 3.833, 10.381], [-8.066, -3.314, 10.462], [-2.862, 1.564, 10.373], [-10.956, 1.533, 10.408], [-13.156, -3.671, 10.646], [-9.185, 3.373, 10.669], [-14.523, -1.334, 10.793], [-6.343, -1.403, 10.736], [-11.654, -6.089, 10.773], [-7.684, 0.906, 10.743], [-5.229, 2.351, 12.118], [-9.18, -4.616, 12.493], [-3.852, 0.046, 12.262], [-12.022, 0.145, 12.39], [-10.449, -2.109, 12.547], [-6.683, 4.822, 12.264], [-2.863, 3.081, 12.61], [-10.817, 3.007, 12.636], [-4.342, 5.58, 12.832], [-7.893, -1.661, 12.801], [-1.417, 0.746, 12.636], [-9.435, 0.623, 12.498], [-6.287, 0.222, 12.859], [-14.668, 0.458, 12.934], [-11.822, -4.35, 12.795], [-7.706, 2.491, 12.796], [-13.335, -2.027, 13.118], [-4.828, -2.276, 13.043], [-19.073, 1.265, 14.891], [-16.514, 0.332, 14.891], [-20.933, -0.784, 15.021], [-18.351, -1.837, 14.809], [-15.736, -2.739, 14.979], [-17.404, 3.481, 15.113], [-25.217, -2.309, 14.935], [-22.66, -2.969, 15.084], [-20.16, -3.84, 15.169], [-21.622, 2.189, 14.754], [-26.806, -4.608, 15.092], [-24.335, -5.372, 14.948], [-21.877, -6.138, 14.902], [-23.645, 0.046, 14.974], [-25.965, -7.62, 15.103], [-27.671, -1.42, 14.902], [-19.586, 2.82, 17.153], [-17.011, 1.914, 17.184], [-21.324, 0.699, 17.132], [-18.739, -0.245, 17.112], [-16.208, -1.177, 17.157], [-13.627, -2.066, 17.213], [-25.61, -0.7, 17.138], [-23.062, -1.536, 17.193], [-20.479, -2.392, 17.209], [-17.917, -3.347, 17.108], [-27.29, -2.934, 17.187], [-24.745, -3.803, 17.188], [-22.25, -4.683, 17.182], [-19.665, -5.534, 17.163], [-26.467, -6.063, 17.212], [-23.904, -6.93, 17.159], [-19.167, 1.298, 19.362], [-16.615, 0.41, 19.362], [-20.893, -0.922, 19.362], [-18.341, -1.81, 19.362], [-15.789, -2.699, 19.362], [-17.442, 3.518, 19.362], [-25.17, -2.254, 19.362], [-22.618, -3.143, 19.362], [-20.066, -4.031, 19.362], [-21.719, 2.186, 19.362], [-26.896, -4.475, 19.362], [-24.344, -5.363, 19.362], [-21.792, -6.251, 19.362], [-23.445, -0.034, 19.362], [-26.069, -7.583, 19.362], [-27.722, -1.366, 19.362], [-19.58, 2.852, 21.585], [-17.028, 1.964, 21.585], [-21.306, 0.632, 21.585], [-18.754, -0.256, 21.585], [-16.202, -1.144, 21.585], [-13.65, -2.032, 21.585], [-25.583, -0.7, 21.585], [-23.031, -1.588, 21.585], [-20.48, -2.476, 21.585], [-17.928, -3.365, 21.585], [-27.309, -2.921, 21.585], [-24.757, -3.809, 21.585], [-22.205, -4.697, 21.585], [-19.653, -5.585, 21.585], [-26.482, -6.029, 21.585], [-23.93, -6.917, 21.585]]}, "notes_on_the_results": {"warnings": ["By PET-MAD's energies of known phases, these two would react, by 0.22 eV an atom. This is their contact before any new phase has grown."]}, "run_times": ["search of a film's placings with PET-MAD (136 atoms): 73 s on 16 vCPUs (AMD EPYC).", "r²SCAN+rVV10 relaxation of a slab, 5 runs (64 to 136 atoms): 40 to 705 s each on 16 vCPUs (Intel Xeon)."]}